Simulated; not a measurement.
{"formula": "Ti4TaZn3", "space_group": "P4/mmm", "property": "plasma frequency and Fermi velocity", "method": {"name": "r²SCAN", "program": "The DFT code and BoltzTraP2 26.3.1", "known_error": "In our tests on 28 metals, its plasma frequencies missed the measured ones by 13% in the median and were mostly too high, most of all in the magnets Fe and FeSn, at 1.7 and 2.6 times the measured."}, "notes": ["BoltzTraP2 interpolated the bands from 528 irreducible k-points. The sums over the Fermi surface are at 300 K, without spin–orbit coupling. The plasma frequency is Drude's, unscreened. All electrons are taken to have one mean free path λ, which isn't calculated. Correlations that make electrons heavier are left out.", "These are the figures of the magnetic order that is given, and can change much with that order.", "The remaining notes are on the crystal's structure and ground state.", "r²SCAN can give a metal moments that are too large, or that the real one lacks, and can choose the wrong order."], "values": {"plasma_frequency_eV": 2.37, "rms_fermi_velocity_1e5_m_per_s": 2.38, "resistivity_times_mean_free_path_1e-16_ohm_m2": 22.7, "lowest_plasma_frequency_eV": 1.62, "highest_plasma_frequency_eV": 2.67, "resistivity_times_mean_free_path_along_best_axis_1e-16_ohm_m2": 18.7, "resistivity_times_mean_free_path_along_worst_axis_1e-16_ohm_m2": 39.6}, "structure": {"cell": {"a": 3.227, "c": 12.332}, "sites": [["Ti", "2g", 0, 0, 0.1322], ["Ti", "2g", 0, 0, 0.3788], ["Ta", "1c", 0.5, 0.5, 0], ["Zn", "1d", 0.5, 0.5, 0.5], ["Zn", "2h", 0.5, 0.5, 0.2548]], "relaxed_in": "r²SCAN", "starting_structure": "a calculated one from the Alexandria database"}, "ground_state": {"method": "r²SCAN", "program": "dft", "energy_above_hull_meV_per_atom": 41, "magnetic_order": "antiferromagnetic"}, "notes_on_the_results": {"notes": ["The plasma frequency is 2.67 eV in the ab plane and 1.62 along c, with a root mean square of 2.37. On their own k-mesh, these sums have 0.61 states per eV and atom at the Fermi level.", "The resistivity times λ is 18.7 × 10⁻¹⁶ Ω m² in the ab plane and 39.6 along c, with a harmonic mean of 22.7."]}, "run_times": {"this_property": ["r²SCAN single point with band energies, 7 runs (16 atoms, 392 k-points, spin-polarised): from 30 s (bands at 40 k-points) to 80 s (bands at 320 k-points) on 16 vCPUs (AMD EPYC), summing to 7.3 min.", "BoltzTraP2, band interpolation and Boltzmann transport, 4 runs (16 atoms, 24 bands): from 5 s (40 irreducible k-points) to 8 s (528 irreducible k-points) on 4 vCPUs (AMD EPYC), summing to 23 s.", "Together these used 2.0 vCPU-hours."]}}